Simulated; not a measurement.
{"formula": "RuO2", "space_group": "P4_2/mnm", "property": "dilute substitutional solute", "of": {"solute": "F", "on_the_site_of": "O"}, "method": {"name": "r²SCAN supercell, relaxed in a fixed cell and corrected for its strain", "program": "dft", "known_error": "In pure non-magnetic metals, plain r²SCAN missed 22 measured heats of solution by 0.13 eV on average and up to 0.5, 32 changes of volume by 0.6 Å³ and up to 3.8, with transition metals' the worst, and 18 bindings with a vacancy by 0.07 eV and up to 0.2, and all three heats at saturation were 0.3 to 0.7 eV too high; no compound was checked; no magnet was checked in this functional."}, "notes": ["One atom of F took the place of one of O in an antiferromagnetic supercell of 72 atoms that repeats every 9.3 Å, and the atoms were relaxed in the fixed cell.", "No site between the atoms was calculated. Each relaxation kept its starting symmetry, so a lower form with less would have been missed. Zero-point motion and the entropy of vibrations are left out.", "The remaining notes are on the crystal's structure and ground state.", "Without a U, r²SCAN can turn an insulating oxide or halide with moments into a metal.", "r²SCAN can give a metal moments that are too large, or that the real one lacks, and can choose the wrong order."], "caution": "The crystal's structure or ground state is in some doubt; see the notes after the results.", "values": {"replaces": "O", "heat_of_solution_from_its_element_eV": -2.57, "chemical_potential_of_the_replaced_atom_for_that_heat_from_its_element_eV": -1.79, "heat_of_solution_at_saturation_eV": 0.02, "change_of_volume_Å3_per_solute_atom": 2.5}, "structure": {"cell": {"a": 4.497, "c": 3.111}, "sites": [["Ru", "2a", 0, 0, 0], ["O", "4f", 0.3045, 0.3045, 0]], "relaxed_in": "r²SCAN", "starting_structure": "a measured one from the Crystallography Open Database"}, "ground_state": {"method": "r²SCAN", "program": "dft", "energy_above_hull_meV_per_atom": 0, "magnetic_order": "antiferromagnetic"}, "notes_on_the_results": {"notes": ["Its heat of solution on O is −2.57 eV, counted from F₂ molecules, so dissolving it gives off heat. That is for the growth of the host that favours the solute most, with a chemical potential, counted from the element at 0 K, of −1.79 eV for O, in equilibrium with elemental Ru. At saturation the heat on O is 0.02 eV, with chemical potentials, counted from the elements at 0 K, of −2.59 eV for F and −1.79 eV for O, in equilibrium with elemental Ru and solid Ru₂O₂F₃ (structure by analogy). With little or no cost even then, it may dissolve far beyond the dilute limit, or form a compound that isn't listed. The other elements' sites weren't calculated, and may be cheaper.", "Relaxing moves the nearest atoms: 3 Ru by 0.11 Å outwards on average. By the cell's stress and the host's bulk modulus, each atom of F would swell the crystal by 2.5 Å³, or 24% of a mean atom's volume. The F has next to no moment.", "The remaining notes are on the crystal's structure and ground state.", "The ground state leaves out spin–orbit coupling, which is strong on Ru, and can change or remove the moments, and with them the order and any gap."]}, "run_times": {"this_property": ["Choice of a supercell: 2 s on 16 vCPUs (AMD EPYC).", "r²SCAN single point, 3 runs (6 atoms, 2,520 k-points, spin-polarised): 39 to 65 s each on 16 vCPUs, summing to 2.5 min.", "r²SCAN single point (72 atoms, 210 k-points, spin-polarised): 7.6 min on 32 vCPUs (AMD EPYC).", "r²SCAN relaxation in a fixed cell, 2 runs (72 atoms, 3×3×3 k-mesh, spin-polarised, 5 steps): 2.5 to 3.0 min each on 16 vCPUs (AMD EPYC).", "Together these used 6.2 vCPU-hours.", "Its runs, timed or not, include those on the perfect crystal, but not any shared ones behind its elements' energies and its competing phases."]}}